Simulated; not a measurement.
{"formula": "CoO", "space_group": "F-43m", "property": "refractive index and optical absorption", "method": {"name": "r²SCAN+U by independent particles, moved to HSE06's gap, without excitons, local fields, phonons or spin–orbit coupling", "program": "dft", "known_error": "We have no test on magnets, and in our tests on 54 other crystals with direct gaps over 1.2 eV, it missed the refractive index measured below the gap by 3% on average."}, "notes": ["In a magnet one shift for all transitions is crude, and those within an ion's own shell, which colour many such crystals, are missing. Its magnetic order, with its orbitals, has less symmetry than the given structure, and so adds to any difference between polarisations. Domains, or warmth, would average that part out.", "The onsets share the error of HSE06's gap. In our tests on 44 magnetic insulators of 3d metals, HSE06 missed the measured gap, mostly an edge of absorption, by 0.7 eV on average, and was usually too wide.", "The remaining notes are on the crystal's structure and ground state.", "In our tests on oxides, the gap in r²SCAN with a U missed measured ones by 0.5 eV on average, and was about as often too wide as too narrow.", "r²SCAN+U can choose the wrong magnetic order, or give one to a crystal that really has none."], "caution": "Some of these results are doubtful; see the notes after them.", "structure": {"cell": {"a": 4.56}, "sites": [["Co", "4a", 0, 0, 0], ["O", "4c", 0.25, 0.25, 0.25]], "relaxed_in": "r²SCAN+U (U = 2.3 eV on Co)", "starting_structure": "a calculated one from the Materials Project"}, "values": {"refractive_index_at_long_wavelengths": 2.06, "electronic_permittivity": 4.26, "refractive_index_at_589_nm": 2.15, "abbe_number": null, "onset_of_direct_absorption_at_1_per_μm_eV": 3.29, "onset_above_band_gap_eV": 0.92, "onset_of_direct_absorption_at_10_per_μm_eV": 3.95, "direct_absorption_at_589_nm_per_μm": 0, "efficiency_of_an_ideal_solar_cell_0.5_μm_thick_by_direct_absorption_percent": 4.7}, "measured": ["Measured on CoO (Fm-3m): electronic permittivity 5.3 (295 K).", "Measured on CoO (rocksalt, paramagnetic, Fm-3m): electronic permittivity 5 (single crystal, 300 K, infrared reflectivity fit up to 2000 cm-1).", "Measured on CoO (B1, Fm-3m): refractive index 2.33 (at 589 nm).", "Measured on CoO (Fm-3m): refractive index 2.3 (at 589 nm)."], "ground_state": {"method": "r²SCAN+U", "program": "dft", "energy_above_hull_meV_per_atom": 0, "magnetic_order": "antiferromagnetic"}, "notes_on_the_results": {"notes": ["Every transition is moved up by 0.90 eV, which makes the least direct gap 2.49 eV, as in HSE06. The band gap in HSE06 is 2.36 eV, and without phonons nothing is absorbed between the two.", "The transition across r²SCAN+U's least direct gap is weak: its Kane energy 2|p|²/m is 0.17 eV, as a mean over polarisations. The first transition at that point whose mean Kane energy is 1 eV or more lies 1.13 eV higher.", "Direct absorption that is under 1 per μm, but can still matter in a thick piece, begins at the least direct gap of 2.49 eV.", "Some polarisation reaches 1 per μm at 2.67 eV, and at 3.34 eV all of them do, a spread of 0.67 eV.", "Up to 9 eV, the mean ε₂, smoothed, has peaks of 4.4 at 4.5 eV, 4.8 at 5.4 eV and 3.6 at 6.5 eV.", "The mean index rises by 0.0803 from 656 to 486 nm, for an Abbe number of 14.3, which doesn't count, since the crystal absorbs at or near those wavelengths.", "Sunlight (AM1.5G) offers 8.0 mA/cm² above the band gap of 2.36 eV, of which a film 500 nm thick on a mirror, with no reflection at its front, absorbs 2.5 by direct transitions. With only the radiative loss of a perfect absorber with that gap, a film's efficiency would be 4.7%.", "The order of its spins splits polarisations that the given structure makes alike, so the spread of the onsets is unsure, and the birefringence may owe something to that order.", "The remaining notes are on the crystal's structure and ground state.", "The lowest calculated mixture of competing phases rests on the fitted energy of Co, with which that metal's compounds are usually off by 0.1 eV for each of its atoms, and seldom by over 0.3. Alloys and other metal-rich compounds of Co are left out in r²SCAN+U, and one of them might lower the mixture.", "In its magnetic order, a distortion strains the crystal by up to 0.5%, which is averaged out in the structure that is given."]}, "run_times": {"this_property": ["HSE06 single point with band energies (8 atoms, 75 k-points, bands at 4 k-points, spin-polarised): 20 s on 16 vCPUs (AMD EPYC).", "r²SCAN+U single point with independent-particle optics, 2 runs (8 atoms, 432 k-points, spin-polarised): 42 s (1 k-point for the optics, 32 empty bands) and 5.5 min (43 empty bands) on 4 vCPUs (AMD EPYC).", "Together these used 30 vCPU-minutes."]}}